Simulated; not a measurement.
{"formula": "Ni2FeSe3", "space_group": "P2_1/m", "property": "plasma frequency and Fermi velocity", "method": {"name": "r²SCAN+rVV10", "program": "The DFT code and BoltzTraP2 26.3.1", "known_error": "In our tests on 28 metals, its plasma frequencies missed the measured ones by 13% in the median and were mostly too high, most of all in the magnets Fe and FeSn, at 1.7 and 2.6 times the measured."}, "notes": ["BoltzTraP2 interpolated the bands from 1967 irreducible k-points. The sums over the Fermi surface are at 300 K, without spin–orbit coupling. The plasma frequency is Drude's, unscreened. All electrons are taken to have one mean free path λ, which isn't calculated. Correlations that make electrons heavier are left out.", "These are the figures of the magnetic order that is given, and can change much with that order.", "The remaining notes are on the crystal's structure and ground state.", "Without a U, r²SCAN+rVV10 can turn an insulating sulfide or selenide with moments into a metal, as r²SCAN did GaV₄S₈ in our tests, though most such metals had no gap in HSE06 either.", "r²SCAN+rVV10 can give a metal moments that are too large, or that the real one lacks, and can choose the wrong order."], "structure": {"cell": {"a": 6.745, "b": 3.524, "c": 9.28, "beta": 102.71}, "sites": [["Ni", "2e", 0.0565, 0.25, 0.4246], ["Ni", "2e", 0.5976, 0.25, 0.0869], ["Fe", "2e", 0.219, 0.25, 0.7077], ["Se", "2e", 0.5705, 0.25, 0.8286], ["Se", "2e", 0.7231, 0.25, 0.4925], ["Se", "2e", 0.9502, 0.25, 0.1694]], "relaxed_in": "r²SCAN+rVV10", "starting_structure": "a calculated one from the Alexandria database"}, "values": {"plasma_frequency_eV": 2.38, "rms_fermi_velocity_1e5_m_per_s": 2.64, "resistivity_times_mean_free_path_1e-16_ohm_m2": 24.5, "lowest_plasma_frequency_eV": 1.49, "highest_plasma_frequency_eV": 3.28, "resistivity_times_mean_free_path_along_best_axis_1e-16_ohm_m2": 13.7, "resistivity_times_mean_free_path_along_worst_axis_1e-16_ohm_m2": 52.0, "spin_polarisation_of_current_percent": 41}, "ground_state": {"method": "r²SCAN+rVV10", "program": "dft", "energy_above_hull_meV_per_atom": 83, "magnetic_order": "ferrimagnetic"}, "notes_on_the_results": {"notes": ["The plasma frequency is 3.28 eV along b, 2.01 at 9° from [101] and 1.49 at 9° from [10−1], with a root mean square of 2.38.", "The resistivity times λ is 13.7 × 10⁻¹⁶ Ω m² along b, 33.0 at 11° from [101] and 52.0 at 8° from [10−1], with a harmonic mean of 24.5.", "The mean plasma frequency is 2.00 eV for the majority spin and 1.30 eV for the minority spin, which add in squares. In these sums the two spins have 0.43 and 0.13 states per eV and atom, with root-mean-square velocities of 2.54 and 2.93 × 10⁵ m/s. With one relaxation time, the current's spin polarisation is 41%, in favour of the majority spin."]}, "run_times": {"this_property": ["r²SCAN+rVV10 single point with band energies, 12 runs (12 atoms, 480 k-points, spin-polarised): from 37 s (bands at 100 k-points) to 83 s (bands at 393 k-points) on 16 vCPUs (AMD EPYC), summing to 13 min.", "BoltzTraP2, band interpolation and Boltzmann transport, 4 runs (12 atoms, 18 bands): from 4 s (100 irreducible k-points) to 18 s (1,967 irreducible k-points) on 4 vCPUs (Intel Xeon), summing to 32 s.", "Together these used 3.5 vCPU-hours."]}}